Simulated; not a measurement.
{"step": "SiF3I* → SiF3* + I*", "face": "MnP-type RhSi(011)", "about": "Part of a network of reactions for the thermal atomic layer deposition of RhSi on itself. The slab was cut from the crystal at rev-vdW-DF2's lattice (a = 5.570, b = 3.107, c = 6.393 Å), and is 7.0 Å thick, with its lowest 50% of atoms held and Si outermost. In rev-vdW-DF2 it had the lowest surface energy of 38 endings of 9 low-index faces that aren't polar, each in its smallest cell, at chemical potentials midway between those of the film's equilibria with its two neighbouring solids. In rev-vdW-DF2's tests of this slab with Cl, CO and an adatom, a finer k-mesh than the energies' moved an energy of adsorption by up to 0.02 eV (1.2%), and more held layers by 0.05 eV (3.8%), where the percentages are of those energies' mean size. The film is taken to be this form of the crystal, though it may grow in another, or be amorphous.", "method": "Plane-wave PAW DFT in our DFT code. rev-vdW-DF2 made the structures and vibrations, from starts that learned potentials proposed, and r²SCAN+rVV10, optB88-vdW and RPBE are single points on those structures. optB88-vdW is close kin to rev-vdW-DF2, so their agreement shows little, and RPBE has no dispersion, so it binds large fragments too weakly. A star marks what is adsorbed. Each fragment is alone in its cell on a clean face, where a film that grows is crowded and rough. Energies are electronic, with no zero-point energy unless they say so. The slab is Rh48Si48, with its lowest 48 atoms held, in a cell of 1.58 nm² by 25 Å, with a dipole correction. Its k-mesh is 2×2 shifted for structures and 2×2 shifted for energies, which are extrapolated from a Gaussian smearing of 0.2 eV. Each energy had a search for lower electronic states. rev-vdW-DF2's also tested for a magnet, and the other methods have spin only where it found one. Wavenumbers are with the slab held still, so by the reduced mass the stretch of a bond to one of its atoms is too low, by up to about half where that atom is much the lighter. Reactants and products are each at their lowest found, and apart, from runs that aren't among those timed here. For a metal complex that any cycle doses, a whole silane, H2, O2, O3 and N2O, that is only among the forms in which it lands from the gas. Free molecules and solids were relaxed in rev-vdW-DF2 too, in cells and meshes of their own, and each method has one cutoff for them and the slab. Atoms count as bonded within 1.22 times the sum of their covalent radii plus 0.1 Å, and hollows of different stacking aren't told apart.", "search": "The learned potential PET-MAD began 18 scans and 40 guesses with the bonds half made, and refined the lowest, which it also tried at 24 other places. Another learned potential climbed from 32 copies of the lowest tops. DFT tried 4 of the lowest paths, and a lower one may exist. Moves between sites and conformers are taken to be faster than the step. One calculator jumped between all these structures, which is the likely cause of any warning on its trajectory's energy.", "known_errors": ["Against 15 barriers of small molecules on Ru, Rh, Ir and NiAl, derived from measurements (three are those of functionals that match molecular beams, one of them RPBE), the mean absolute error was 0.41 eV (46% of the mean size) in rev-vdW-DF2, 0.50 (55%) in r²SCAN+rVV10, 0.35 (39%) in optB88-vdW and 0.16 (18%) in RPBE. On average rev-vdW-DF2 put the 7 from the gas 0.56 eV (77%) too low, the 5 splittings on the surface 0.29 eV (31%) too low and the 3 recombinations 0.28 eV (22%) too high. In rev-vdW-DF2, 29 differences between them of over 0.2 eV (0.87 on average) were 58% off, and 86% had the right sign. So rev-vdW-DF2 missed our pass mark (0.2 eV and 25%, with differences under 50% off and 85% right in sign). RPBE met it. Trends between faces are barely tested. No measured case had a halogen, a precursor or a large ligand, or was on Mo or a silicide.", "A random 162 steps were searched again on PET-MAD alone, about three times as hard and from another seed. In rev-vdW-DF2 its top was over 0.1 eV lower (about 14% of a typical barrier) in 24, and that much higher in 11. Only 10 of the lower ones were converged saddles that lead to the products, and those were at most 0.5 eV lower.", "As a test of the program alone, VASP made r²SCAN+rVV10 single points on the same structures for 1099 steps of smaller fragments without spin. Its barriers differed from our DFT code's by a mean 0.004 eV (0.6% of their mean size), and by at most 0.03."], "outcome": "The top is a saddle that was converged on DFT's forces, with a negative curvature along its mode. DFT relaxations from its two sides gave the structures before and after it. Those could stop at 0.05 eV/Å, so either may be a shelf and no true minimum.", "top_above_the_reactants_eV": {"rev-vdW-DF2": 0.44, "r²SCAN+rVV10": 0.46, "optB88-vdW": 0.46, "RPBE": 0.8, "range": "0.36 eV, 67% of their mean size (0.02 eV without RPBE)"}, "top_above_the_free_molecule_eV": {"rev-vdW-DF2": -0.01, "r²SCAN+rVV10": -0.05, "optB88-vdW": -0.07, "RPBE": 1.01, "range": "1.08 eV, 379% of their mean size (0.06 eV without RPBE)", "signs": "differ, but only by RPBE's"}, "reaction_energy_eV": {"rev-vdW-DF2": -1.37, "r²SCAN+rVV10": -1.46, "optB88-vdW": -1.33, "RPBE": -0.92, "range": "0.54 eV, 43% of their mean size (0.13 eV without RPBE)", "signs": "agree"}, "rates": {"about": "By transition-state theory, at kT/h over the highest in free energy of the top and the two sides, with no tunnelling, diffusion or count of equivalent paths. Where two fragments meet, a constant is per site, and is to be multiplied by both coverages. The adsorbate's atoms vibrate harmonically on a rigid slab, with imaginary modes and those under 50 cm⁻¹ raised to that, which understates the entropy of what is loosely bound.", "°C": [200, 300, 400], "forward": {"rev-vdW-DF2_zero_point_change_to_the_top_eV": -0.02, "rev-vdW-DF2_prefactor_over_the_top_at_300_°C_per_s": "1.5e+12", "log10_rate_constant_per_s": {"rev-vdW-DF2": [7.7, 8.5, 9.0], "r²SCAN+rVV10": [7.5, 8.4, 9.0], "optB88-vdW": [7.5, 8.4, 8.9], "RPBE": [3.9, 5.4, 6.4], "range": [3.8, 3.1, 2.6], "range_without_RPBE": [0.2, 0.1, 0.1]}}, "backward": {"rev-vdW-DF2_zero_point_change_to_the_top_eV": -0.01, "rev-vdW-DF2_prefactor_over_the_top_at_300_°C_per_s": "3.3e+12", "log10_rate_constant_per_s": {"rev-vdW-DF2": [-6.7, -3.3, -1.0], "r²SCAN+rVV10": [-7.7, -4.2, -1.7], "optB88-vdW": [-6.4, -3.1, -0.7], "RPBE": [-5.7, -2.5, -0.2], "range": [2.0, 1.7, 1.5], "range_without_RPBE": [1.3, 1.1, 1.0]}}, "from_the_gas": {"about": "Of an ideal gas that is trapped at every collision, and then either leaves or takes this step, on 15 sites a nm².", "collisions_per_site_and_s_at_10_Pa": [5500.0, 5000.0, 4600.0], "log10_chance_per_collision": {"rev-vdW-DF2": [-4.2, -4.0, -3.9], "r²SCAN+rVV10": [-3.7, -3.7, -3.6], "optB88-vdW": [-3.6, -3.5, -3.5], "RPBE": [-15.0, -13.0, -11.5], "range": [11.4, 9.5, 8.0], "range_without_RPBE": [0.6, 0.5, 0.4]}}}, "in_rev-vdW-DF2": {"apart": {"SiF3I*": "I to 1 Rh", "SiF3*": "Si to 2 Rh", "I*": "I to 2 Rh and 1 Si"}, "along_the_path": {"before": {"eV_against_the_top_on_the_structures_mesh": -0.43, "parting_Si2–I5_Å": 2.44, "bonded": "I to 1 Rh"}, "top": {"eV_against_the_top_on_the_structures_mesh": 0.0, "parting_Si2–I5_Å": 2.59, "bonded": "I to 1 Rh"}, "after": {"eV_against_the_top_on_the_structures_mesh": -1.72, "parting_Si2–I5_Å": 3.7, "bonded": "Si to 1 Rh and 1 Si; F to 1 Si; I to 2 Rh"}}, "at_the_top": {"bonds_to_the_slab_Å": {"I5–Rh(s)": [2.81]}, "own_bonds_Å": {"F1–Si2": 1.61, "Si2–F3": 1.61, "Si2–F4": 1.61, "Si2–I5": 2.59}, "bader_charge_e": -0.17, "bader_charges_e": {"F1": -0.87, "Si2": 2.65, "F3": -0.85, "F4": -0.88, "I5": -0.24}, "work_function_eV": {"clean": 4.84, "with_it": 5.15}, "d_band_centre_of_the_bonded_atoms_when_clean_eV": -2.07, "largest_move_of_a_slab_atom_Å": 0.17, "wavenumbers_cm-1": "83i 27 40 43 48 86 126 145 188 246 340 404 742 816 871", "structure_Å": "F1 0.00 0.00 2.61; Si2 1.54 -0.41 2.38; F3 2.03 -0.58 3.90; F4 1.68 -1.96 1.95; I5 3.18 1.58 2.17; Rh(s) 2.67 2.48 -0.45"}}, "notes": ["SiF3I* is taken as it lands from the gas, with no full bond from its Si to the slab. A form with one may be much lower, and may be the one in which it lands on another face.", "In RPBE the reactant lies above the free molecule at this structure, so that method's rates here mean little."], "run_times": ["a search for a fragment's poses with the learned potential PET-MAD (101 atoms): 769 s on 16 vCPUs (Intel Xeon).", "a search for a step's saddles with the learned potential PET-MAD (101 atoms): 932 s on 16 vCPUs (AMD EPYC).", "rev-vdW-DF2 search for a saddle and its ends in our DFT code, with the learned potential PET-MAD choosing the steps, 2 runs (101 atoms): 655 to 6,088 s each on 16 vCPUs (AMD EPYC, Intel Xeon).", "rev-vdW-DF2 relaxation of a slab in our DFT code (96 atoms): 34 s on 16 vCPUs (AMD EPYC).", "rev-vdW-DF2 single point on a slab in our DFT code, with a search for lower electronic states, 3 runs (96 to 101 atoms): 30 to 270 s each on 16 vCPUs (AMD EPYC).", "r²SCAN+rVV10 single point on a slab in our DFT code, with a search for lower electronic states, 2 runs (96 to 101 atoms): 138 to 306 s each on 16 vCPUs (AMD EPYC, Intel Xeon).", "optB88-vdW single point on a slab in our DFT code, with a search for lower electronic states, 2 runs (96 to 101 atoms): 26 to 103 s each on 16 vCPUs (AMD EPYC, Intel Xeon).", "RPBE single point on a slab in our DFT code, with a search for lower electronic states, 2 runs (96 to 101 atoms): 19 to 32 s each on 16 vCPUs (AMD EPYC).", "searches for saddles and their ends with a learned potential, and not DFT (101 atoms): 13 s on one shared H100.", "rev-vdW-DF2 force constants of an adsorbate by finite differences in our DFT code (101 atoms): 636 s on 16 vCPUs (AMD EPYC)."]}